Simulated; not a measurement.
{"formula": "CdSnP2", "space_group": "I-42d", "property": "an insulator's onset of absorption, refractive index and limiting solar efficiency", "method": {"name": "an absorption spectrum, starting from the crystal as relaxed in r²SCAN+rVV10", "program": "dft", "settings": {"gap": "own", "wavelength": 589, "thickness": 500}, "run_in": "r²SCAN+rVV10", "by_quantity": ["optical gap: r²SCAN+rVV10 with independent particles and r²SCAN+rVV10's gap, where absorption reaches 1 per μm", "birefringence: r²SCAN+rVV10 with independent particles and r²SCAN+rVV10's gap, at long wavelengths; in size", "electronic permittivity: r²SCAN+rVV10 with independent particles and r²SCAN+rVV10's gap; a mean over directions", "refractive index: r²SCAN+rVV10 with independent particles and r²SCAN+rVV10's gap, at long wavelengths; a mean over directions"], "in_general": "Direct transitions are summed as independent particles, usually on r²SCAN's bands, and all are moved by one shift, to the chosen method's least direct gap. Excitons, local fields, phonons and spin–orbit coupling are left out. Abbe numbers are typically a quarter too high, and absorption near the edge is often only half the measured. The DFT code gives the shifted dielectric function and the gap's transitions, from few k-points, since it interpolates by k·p theory. Our own scripts work out the absorption, indices, Kane energy and a film's limiting efficiency under NREL's ASTM G173 spectrum."}, "values": {"photon_energy_at_which_absorption_reaches_1_per_μm_in_eV": 0.97, "height_of_the_onset_of_absorption_above_the_band_gap_in_eV": 0.16, "Kane_energy_of_the_transition_across_the_least_direct_gap_in_eV": 3.89, "spread_of_the_onset_of_absorption_between_polarisations_in_eV": 0.1, "absorption_coefficient_at_589_nm_in_per_μm": 13.74, "limiting_solar_efficiency_of_a_film_500_nm_thick_in_%": 23.5, "refractive_index_at_589_nm": 4.17, "refractive_index_at_589_nm_if_that_lies_below_the_direct_gap": null, "long-wave_refractive_index_by_independent_particles": 3.31, "electronic_permittivity_by_independent_particles": 10.98, "birefringence_at_589_nm": 0.143, "birefringence_at_589_nm_if_that_lies_below_the_direct_gap": null, "long-wave_birefringence_by_independent_particles": 0.024, "Abbe_number": null}, "structure": {"cell": {"a": 5.911, "c": 11.551}, "sites": [["Cd", "4a", 0, 0, 0], ["Sn", "4b", 0, 0, 0.5], ["P", "8d", 0.2571, 0.25, 0.125]], "relaxed_in": "r²SCAN+rVV10", "starting_structure": "a calculated one from the Materials Project"}, "notes_on_the_results": {"notes": ["Optical spectrum by independent particles, in the DFT code with r²SCAN+rVV10, without excitons, local fields, phonons or spin–orbit coupling. The least direct gap is the same as in r²SCAN+rVV10, 0.81 eV. That is also its band gap.", "The transition across r²SCAN+rVV10's least direct gap, at Γ, is allowed: its Kane energy 2|p|²/m is 3.89 eV, as a mean over polarisations (0.00 across c and 12 along c). Another strong one lies only 0.12 eV higher, and isn't counted.", "Averaged over polarisations, absorption reaches 1 per μm (10⁴ cm⁻¹) at 0.97 eV, which is 0.16 eV above the band gap of 0.81 eV, and 10 per μm at 2.01 eV. At 589 nm (2.10 eV) it is 14 per μm.", "Some polarisation reaches 1 per μm at 0.90 eV, and at 1.00 eV all of them do, a spread of 0.10 eV. By axis, it is first reached at 1.00 eV across c and 0.90 eV along c.", "Up to 8 eV, the mean ε₂ has peaks of 11 at 2.5 eV and 15 at 4.5 eV.", "With the ions held, the mean permittivity is 10.98 in the static limit, for a long-wave index of 3.31 and a birefringence of 0.024. At 589 nm the mean refractive index is 4.17 (4.12 across c and 4.26 along c), with a birefringence of 0.143. That photon's energy lies above the direct gap, so the index there is the real part of a complex one, and can change fast with the wavelength. The mean index doesn't rise from 656 nm to 486, where it is 3.88 and 3.52, so it has no Abbe number.", "Sunlight (AM1.5G) offers 53.6 mA/cm² above the band gap of 0.81 eV, of which a film 500 nm thick on a mirror, with no reflection at its front, absorbs 48.4. With only the radiative loss of a perfect absorber with that gap, the film's efficiency would be 23.5%."]}, "run_times": {"this_calculation": ["r²SCAN+rVV10 single point with independent-particle optics, 2 runs (8 atoms, 147 k-points): 30 s (1 k-point for the optics, 13 empty bands) and 99 s (38 empty bands) on 4 vCPUs (AMD EPYC)."]}}